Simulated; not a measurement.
{"formula": "Ba3Mn3N5", "space_group": "P-1", "property": "refractive index and optical absorption", "method": {"name": "r²SCAN by independent particles, moved to HSE06's gap, without excitons, local fields, phonons or spin–orbit coupling", "program": "dft", "known_error": "We have no test on magnets, and in our tests on 54 other crystals with direct gaps over 1.2 eV, it missed the refractive index measured below the gap by 3% on average."}, "notes": ["HSE06 can hold up moments and open a false gap in a compound that is really a metal, as many with one d electron or a mixed valence are.", "The onsets share the error of HSE06's gap. In our tests on 44 magnetic insulators of 3d metals, HSE06 missed the measured gap, mostly an edge of absorption, by 0.7 eV on average, and was usually too wide.", "The remaining notes are on the crystal's structure and ground state.", "r²SCAN can choose the wrong magnetic order, or give one to a crystal that really has none."], "caution": "Some of these results are doubtful; see the notes after them.", "structure": {"cell": {"a": 5.923, "b": 8.029, "c": 8.866, "alpha": 103.99, "beta": 105.7, "gamma": 102.61}, "sites": [["Ba", "2i", 0.1714, 0.3678, 0.3833], ["Ba", "2i", 0.2041, 0.2246, 0.733], ["Ba", "2i", 0.2548, 0.9189, 0.1104], ["Mn", "2i", 0.2024, 0.4885, 0.0905], ["Mn", "2i", 0.4001, 0.8392, 0.4876], ["Mn", "2i", 0.415, 0.6758, 0.8258], ["N", "2i", 0.1752, 0.5759, 0.8959], ["N", "2i", 0.2604, 0.2447, 0.0562], ["N", "2i", 0.2751, 0.0213, 0.4424], ["N", "2i", 0.3477, 0.6689, 0.3079], ["N", "2i", 0.3338, 0.7467, 0.6486]], "relaxed_in": "r²SCAN", "starting_structure": "a calculated one from the Alexandria database"}, "values": {"refractive_index_at_long_wavelengths": 3.42, "electronic_permittivity": 11.7, "refractive_index_at_589_nm": 3.56, "refractive_index_at_589_nm_by_polarisation": {"at 44° from c": 3.37, "at 41° from a": 3.24, "at 25° from b": 4.06}, "birefringence_at_long_wavelengths": 0.941, "birefringence_at_589_nm": 0.825, "abbe_number": null, "onset_of_direct_absorption_at_1_per_μm_eV": 1.15, "onset_above_band_gap_eV": 0.07, "onset_of_direct_absorption_at_10_per_μm_eV": 1.54, "direct_absorption_at_589_nm_per_μm": 30, "efficiency_of_an_ideal_solar_cell_0.5_μm_thick_by_direct_absorption_percent": 30.8}, "ground_state": {"method": "r²SCAN", "program": "dft", "energy_above_hull_meV_per_atom": 62, "magnetic_order": "antiferromagnetic"}, "notes_on_the_results": {"notes": ["Every transition is moved up by 0.88 eV, which makes the least direct gap 1.15 eV, as in HSE06. The band gap in HSE06 is 1.08 eV, and without phonons nothing is absorbed between the two.", "The transition across r²SCAN's least direct gap is forbidden or nearly so: its Kane energy 2|p|²/m is under 0.01 eV. The first transition at that point whose mean Kane energy is 1 eV or more lies 2.89 eV higher.", "The polarisations' onsets lie close together: their spread, from where one reaches 1 per μm to where all do, is 0.03 eV.", "Up to 8 eV, the mean ε₂, smoothed by 0.1 eV, has a peak of 11 at 2.3 eV.", "Light of 589 nm lies above the direct gap, so the index there is the real part of a complex one, which we haven't tested and which can change fast with the wavelength. The mean index doesn't rise from 656 nm to 486, where it is 3.76 and 3.09, so it has no Abbe number.", "Sunlight (AM1.5G) offers 44.5 mA/cm² above the band gap of 1.08 eV, of which a film 500 nm thick on a mirror, with no reflection at its front, absorbs 42.5 by direct transitions. With only the radiative loss of a perfect absorber with that gap, a film's efficiency would be 30.8%. That is as uncertain as the absorption near the edge.", "The shift exceeds the gap that it corrects, so the strength of the absorption near the edge is uncertain. Where that absorption is strong, the index is uncertain too, even at long wavelengths. In a magnet one shift for all transitions is crude, and those within an ion's own shell, which colour many such crystals, are missing.", "The remaining notes are on the crystal's structure and ground state.", "Calculated moments can open a gap as narrow as this crystal's in one that is really a metal, as r²SCAN's do in TaSe₂, though a real gap may also be wider."]}, "run_times": {"this_property": ["HSE06 single point with band energies (44 atoms, 12 k-points, bands at 8 k-points, spin-polarised): 2.0 min on 32 vCPUs (AMD EPYC).", "r²SCAN single point with independent-particle optics (44 atoms, 60 k-points, 470 bands, k·p interpolation between the k-points, spin-polarised): 7.5 min on 16 vCPUs (AMD EPYC).", "r²SCAN single point with independent-particle optics (44 atoms, 60 k-points, 1 k-point for the optics, 172 empty bands, spin-polarised): 5.1 min on 16 vCPUs (AMD EPYC).", "Together these used 4.4 vCPU-hours."]}}